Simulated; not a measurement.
{"layers_of": "cod", "formula": "C8H12", "series": "Only the coverage changes.", "abbreviations": {"cod": "1,5-cyclooctadiene, C8H12"}, "face": "Ir(100)", "about": "Part of a network of reactions for the thermal atomic layer deposition of Ir on itself. The slab was cut from the crystal at rev-vdW-DF2's lattice (a = 3.859 Å), and is 7.7 Å thick, with its lowest 60% of atoms held. In rev-vdW-DF2 its surface energy is 22% above that of the lowest face that was tried, (111). In rev-vdW-DF2's tests of this slab with Cl, CO and an adatom, a finer k-mesh than the energies' moved an energy of adsorption by up to 0.009 eV (0.5%), a wider cell (where the site was the same) by 0.02 eV (0.9%), and more held layers by 0.06 eV (3.3%), where the percentages are of those energies' mean size. This face is as it was cut. A real clean Ir(100) takes on a denser, nearly hexagonal top layer, which many adsorbates undo, and which wasn't calculated.", "method": "Plane-wave PAW DFT in our DFT code. rev-vdW-DF2 made the structures and vibrations, from starts that learned potentials proposed, and r²SCAN+rVV10, optB88-vdW and RPBE are single points on those structures. optB88-vdW is close kin to rev-vdW-DF2, so their agreement shows little. RPBE has no dispersion, so it binds large fragments too weakly, to the slab and to each other. A star marks what is adsorbed. Energies are electronic, with no zero-point energy unless they say so. PET-MAD ran with D3 dispersion. The slab is Ir80, with its lowest 48 atoms held, in a cell of 1.19 nm² by 27.5 Å, with a dipole correction. Its k-mesh is 2×2 shifted for structures and 3×3 shifted for energies, which are extrapolated from a Gaussian smearing of 0.2 eV. Each energy had a search for lower electronic states. rev-vdW-DF2's also tested for a magnet, and the other methods have spin only where it found one. Each layer is the lowest that was found with every copy whole and touching the slab, and with no atom of the slab over about 1.8 Å from its site. It has to repeat with the cell, so an order that doesn't fit is missed. Copies may not come within bonding distance, of about 1.25 single bonds, except by metal, Si or B atoms, or as bare P. Nothing here tests a layer against breaking up, or against a compound of the film. The cell holds only a few copies, and some counts can't pack evenly in it. So where the binding jumps, and by how much, depends on the cell as well as on the ligand. ", "known_errors": ["Against 9 binding energies of H, O and small molecules on Ru, Rh and Ir, derived from measurements, the mean absolute error was 0.33 eV (29% of the mean size) in rev-vdW-DF2, 0.49 (43%) in r²SCAN+rVV10, 0.33 (29%) in optB88-vdW and 0.29 (25%) in RPBE. In rev-vdW-DF2, all of them were too strong. RPBE's error is mostly that of NH₃ and two alkanes, which it binds too weakly or not at all. In rev-vdW-DF2, 7 differences between them of over 0.2 eV (0.61 on average) were 25% off, and 100% had the right sign. So rev-vdW-DF2 missed our pass mark (0.2 eV and 25%, with differences under 50% off and 85% right in sign). Trends between faces are barely tested. No measured case had a halogen, a precursor or a large ligand, or was on Mo or a compound.", "Against the 7 densest layers seen in vacuum on Ru and Rh, the mean absolute error was 0.10 of a layer (17% of the mean size) in rev-vdW-DF2, 0.14 (23%) in r²SCAN+rVV10, 0.10 (17%) in optB88-vdW and 0.08 (14%) in RPBE. Ours end where one more molecule binds by under 30 kT, partly at assumed temperatures, and Cl's and Br's were 56% and 31% too dense in rev-vdW-DF2, though slow sticking may limit the measured ones. Against 2 measured falls of binding with coverage on Ru, the mean absolute error was 0.18 eV (41% of the mean size) in rev-vdW-DF2, 0.15 (34%) in r²SCAN+rVV10, 0.18 (40%) in optB88-vdW and 0.07 (16%) in RPBE. So rev-vdW-DF2 met our pass mark (20% in the layers, and 0.2 eV and 50% in the falls). No measured case was of a large ligand, or on Mo or a compound.", "For 42 random fragments and faces, a search twice as long from another seed differed by 0.010 eV a copy on average over 216 counts (4% of their mean change with coverage), and 0.24 at worst, where no atom of the slab had moved by over 0.8 Å. Where one had, it was 0.037 eV a copy on average over 69 counts (11% of their mean change with coverage), and 0.23 at worst.", "In 54 random cases with no spin in the narrower cells, VASP's r²SCAN+rVV10 gave the changes in a copy's mean energy with coverage within 0.011 eV of this program's on average (2.4% of their mean size), and 0.05 eV at worst."], "search": "At each count the learned potential PET-MAD began 80 to 112 relaxations, of ordered and random arrangements and of changes to the lowest. Another learned potential also ranked the lowest, with short anneals. DFT relaxed up to 4 of each count, and a lower one may exist.", "reaction": "cod(g) → cod*", "how_to_read": "A further copy's energy is the mean for those added since the row before. Structures have z from the clean slab's highest atom, and leave out H. Distances between copies leave out H.", "clean_face_in_rev-vdW-DF2": {"sides_Å": [[10.91, 0.0], [0.0, 10.91]], "repeats_of_its_smallest_cell": 16, "work_function_eV": 5.81, "highest_atoms_Å": "Ir 1.36 1.36 -1.82; Ir 1.36 4.09 -1.82; Ir 1.36 6.82 -1.82; Ir 1.36 9.55 -1.82; Ir 4.09 1.36 -1.82; Ir 4.09 4.09 -1.82; Ir 4.09 6.82 -1.82; Ir 4.09 9.55 -1.82; Ir 6.82 1.36 -1.82; Ir 6.82 4.09 -1.82; Ir 6.82 6.82 -1.82; Ir 6.82 9.55 -1.82; Ir 9.55 1.36 -1.82; Ir 9.55 4.09 -1.82; Ir 9.55 6.82 -1.82; Ir 9.55 9.55 -1.82; Ir 0.00 0.00 0.00; Ir 0.00 2.73 0.00; Ir 0.00 5.46 0.00; Ir 0.00 8.19 0.00; Ir 2.73 0.00 0.00; Ir 2.73 2.73 0.00; Ir 2.73 5.46 0.00; Ir 2.73 8.19 0.00; Ir 5.46 0.00 0.00; Ir 5.46 2.73 0.00; Ir 5.46 5.46 0.00; Ir 5.46 8.19 0.00; Ir 8.19 0.00 0.00; Ir 8.19 2.73 0.00; Ir 8.18 5.46 0.00; Ir 8.19 8.19 0.00"}, "layers": [{"copies": 1, "per_nm²": 0.8, "each_further_copy_eV": {"rev-vdW-DF2": -2.84, "r²SCAN+rVV10": -3.3, "optB88-vdW": -2.72, "RPBE": -0.82, "range": "2.48 eV, 102% of their mean size (0.58 eV without RPBE)", "signs": "agree"}, "in_rev-vdW-DF2": {"copies_by_their_bonds": {"C to 1 Ir (×4)": 1}, "bonds_to_the_slab_Å": {"C–Ir": "2.14 to 2.17"}, "mean_bader_charge_e": -0.12, "work_function_eV": 4.75, "largest_move_of_a_slab_atom_Å": 0.07, "structure_Å": "C 0.56 2.96 2.09; C 2.06 2.95 2.13; C 2.77 2.13 3.19; C 3.03 0.61 3.02; C 2.17 -0.23 2.09; C 0.67 -0.22 2.13; C -0.04 0.60 3.19; C -0.30 2.11 3.02"}}, {"copies": 2, "per_nm²": 1.7, "each_further_copy_eV": {"rev-vdW-DF2": -2.76, "r²SCAN+rVV10": -3.2, "optB88-vdW": -2.69, "RPBE": -0.58, "range": "2.62 eV, 114% of their mean size (0.51 eV without RPBE)", "signs": "agree"}, "mean_of_all_copies_eV": {"rev-vdW-DF2": -2.8, "r²SCAN+rVV10": -3.25, "optB88-vdW": -2.7, "RPBE": -0.7}, "in_rev-vdW-DF2": {"copies_by_their_bonds": {"C to 1 Ir (×4)": 2}, "bonds_to_the_slab_Å": {"C–Ir": "2.14 to 2.17"}, "to_the_nearest_other_copy_Å": "4.49", "mean_bader_charge_e": -0.23, "work_function_eV": 4.2, "largest_move_of_a_slab_atom_Å": 0.07, "structure_Å": "C 0.56 8.42 2.09; C 2.06 8.41 2.13; C 2.77 7.58 3.20; C 3.02 6.07 3.02; C 2.17 5.23 2.09; C 0.67 5.24 2.13; C -0.04 6.06 3.20; C -0.30 7.57 3.02; C 7.62 2.96 2.09; C 6.12 2.95 2.13; C 5.41 2.12 3.20; C 5.17 0.61 3.03; C 6.02 -0.23 2.09; C 7.52 -0.22 2.13; C 8.23 0.61 3.20; C 8.48 2.12 3.03"}}, {"copies": 3, "per_nm²": 2.5, "each_further_copy_eV": {"rev-vdW-DF2": -0.89, "r²SCAN+rVV10": -1.14, "optB88-vdW": -1.1, "RPBE": 0.82, "range": "1.96 eV, 198% of their mean size (0.25 eV without RPBE)", "signs": "differ, but only by RPBE's"}, "mean_of_all_copies_eV": {"rev-vdW-DF2": -2.16, "r²SCAN+rVV10": -2.54, "optB88-vdW": -2.17, "RPBE": -0.2}, "in_rev-vdW-DF2": {"copies_by_their_bonds": {"C to 1 Ir (×2)": 2, "C to 1 Ir (×4)": 1}, "bonds_to_the_slab_Å": {"C–Ir": "2.13 to 2.23"}, "to_the_nearest_other_copy_Å": "3.43 to 3.53", "mean_bader_charge_e": -0.16, "work_function_eV": 4.25, "largest_move_of_a_slab_atom_Å": 0.2, "structure_Å": "C 9.37 4.17 5.02; C 8.41 5.12 5.04; C 7.06 4.96 4.42; C 7.06 5.42 2.93; C 8.19 4.79 2.13; C 8.22 3.29 2.13; C 9.36 2.65 2.92; C 9.21 2.78 4.46; C 6.66 9.26 4.88; C 5.56 10.02 4.93; C 5.50 11.44 4.48; C 5.14 11.56 2.97; C 5.98 10.64 2.09; C 7.47 10.81 2.13; C 8.26 9.76 2.91; C 8.02 9.74 4.44; C 2.24 5.12 2.08; C 0.79 5.50 2.13; C 0.39 6.64 3.07; C 0.64 8.09 2.71; C 1.95 8.66 2.23; C 3.29 8.20 2.35; C 3.90 6.99 3.01; C 3.19 5.64 3.15"}}, {"copies": 4, "per_nm²": 3.4, "each_further_copy_eV": {"rev-vdW-DF2": -1.97, "r²SCAN+rVV10": -2.1, "optB88-vdW": -2.27, "RPBE": -0.02, "range": "2.25 eV, 142% of their mean size (0.30 eV without RPBE)", "signs": "too near zero to tell"}, "mean_of_all_copies_eV": {"rev-vdW-DF2": -2.11, "r²SCAN+rVV10": -2.43, "optB88-vdW": -2.19, "RPBE": -0.15}, "in_rev-vdW-DF2": {"copies_by_their_bonds": {"C to 1 Ir (×2)": 4}, "bonds_to_the_slab_Å": {"C–Ir": "2.15"}, "to_the_nearest_other_copy_Å": "3.58", "mean_bader_charge_e": -0.15, "work_function_eV": 4.44, "largest_move_of_a_slab_atom_Å": 0.06, "structure_Å": "C 6.82 10.26 5.19; C 5.82 11.14 5.11; C 5.86 12.38 4.28; C 5.36 12.14 2.84; C 6.06 11.00 2.11; C 7.56 11.07 2.12; C 8.27 10.06 3.03; C 8.17 10.42 4.54; C 1.36 7.53 5.19; C 2.37 8.41 5.11; C 2.33 9.65 4.28; C 2.83 9.41 2.84; C 2.12 8.28 2.11; C 0.62 8.34 2.12; C -0.08 7.33 3.03; C 0.02 7.69 4.54; C 1.37 12.98 5.19; C 2.37 13.87 5.11; C 2.32 15.11 4.28; C 2.83 14.87 2.84; C 2.12 13.73 2.11; C 0.62 13.79 2.12; C -0.08 12.79 3.03; C 0.02 13.14 4.54; C 6.83 4.80 5.19; C 5.82 5.68 5.11; C 5.86 6.92 4.28; C 5.36 6.68 2.84; C 6.06 5.55 2.11; C 7.56 5.61 2.12; C 8.27 4.60 3.02; C 8.17 4.96 4.54"}}, {"copies": 5, "per_nm²": 4.2, "each_further_copy_eV": {"rev-vdW-DF2": 4.51, "r²SCAN+rVV10": 3.91, "optB88-vdW": 4.66, "RPBE": 8.59, "range": "4.68 eV, 86% of their mean size (0.75 eV without RPBE)", "signs": "agree"}, "mean_of_all_copies_eV": {"rev-vdW-DF2": -0.79, "r²SCAN+rVV10": -1.17, "optB88-vdW": -0.82, "RPBE": 1.6}, "in_rev-vdW-DF2": {"copies_by_their_bonds": {"C to 1 Ir (×2)": 4, "C to 2 Ir (×2); H to 1 Ir (×2)": 1}, "bonds_to_the_slab_Å": {"C–Ir": "2.11 to 2.35", "H–Ir": "1.71 to 1.92"}, "to_the_nearest_other_copy_Å": "2.95 to 3.17", "mean_bader_charge_e": -0.17, "work_function_eV": 4.09, "largest_move_of_a_slab_atom_Å": 0.28, "structure_Å": "C 0.00 4.41 5.30; C 1.29 4.65 5.56; C 2.00 5.82 4.96; C 2.61 5.81 3.50; C 1.90 5.24 2.27; C 0.52 5.73 2.08; C -0.59 5.05 2.85; C -0.78 5.29 4.38; C 8.14 1.45 5.44; C 7.41 0.35 5.24; C 6.38 0.27 4.16; C 6.86 -0.21 2.78; C 7.95 0.60 2.10; C 7.73 2.07 2.11; C 8.45 2.81 3.23; C 7.89 2.71 4.67; C 11.43 8.91 5.24; C 10.10 8.97 5.39; C 9.16 9.04 4.24; C 9.39 8.00 3.12; C 9.62 8.65 1.79; C 10.79 9.53 1.69; C 11.88 9.71 2.73; C 12.17 8.82 3.93; C 6.68 6.95 5.13; C 5.96 8.08 5.15; C 4.63 8.22 4.49; C 4.59 8.50 2.95; C 5.61 7.74 2.10; C 5.51 6.25 2.09; C 6.51 5.52 2.96; C 6.24 5.68 4.49; C 3.75 1.65 5.27; C 2.64 0.91 5.24; C 1.34 1.35 4.63; C 1.34 2.00 3.20; C 2.44 1.62 2.23; C 3.79 2.07 2.23; C 4.37 3.07 3.19; C 3.84 3.01 4.63"}}], "denser_layers": "The search stopped once further copies bound over 3.5 eV more weakly than a lone one on PET-MAD. Beyond 4 in the cell further copies are unbound against cod(g) in every method, so those rows are forced packings. A real layer may saturate well before that.", "unevenness": "In rev-vdW-DF2 these counts lie above patches of a thinner and a denser layer: 3 (0.54 eV a cell). Either the copies gather into islands, or the cell or the search missed a lower arrangement.", "whether_the_methods_agree_on_further_copies": {"margin_eV": 0.05, "on_each_member's_sign": {"agree": 3, "disagree": 1, "too_close_to_tell": 1}, "on_each_pair's_order": {"agree": 9, "disagree": 0, "too_close_to_tell": 1}}, "run_times": ["a search for a fragment's layers with the learned potential PET-MAD (180 atoms): 2,454 s on 16 vCPUs (AMD EPYC).", "anneals by molecular dynamics, and relaxations with a learned potential, and not DFT, 5 runs (100 to 180 atoms): 99 to 116 s each on one shared H100.", "relaxations with a learned potential, and not DFT, 5 runs (100 to 180 atoms): 1 to 3 s each on one shared H100.", "rev-vdW-DF2 relaxation of a slab in our DFT code, 15 runs (80 to 180 atoms): 58 to 824 s each on 16 vCPUs (AMD EPYC, Intel Xeon).", "rev-vdW-DF2 single point on a slab in our DFT code, with a search for lower electronic states, 7 runs (80 to 180 atoms): 70 to 1,403 s each on 16 vCPUs (AMD EPYC, Intel Xeon).", "r²SCAN+rVV10 single point on a slab in our DFT code, with a search for lower electronic states, 6 runs (80 to 180 atoms): 247 to 594 s each on 16 vCPUs (AMD EPYC, Intel Xeon).", "optB88-vdW single point on a slab in our DFT code, with a search for lower electronic states, 6 runs (80 to 180 atoms): 65 to 135 s each on 16 vCPUs (AMD EPYC, Intel Xeon).", "RPBE single point on a slab in our DFT code, with a search for lower electronic states, 6 runs (80 to 180 atoms): 49 to 115 s each on 16 vCPUs (AMD EPYC, Intel Xeon)."]}